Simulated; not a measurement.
{"formula": "AgHgSbSe2", "space_group": "P2_1/m", "property": "dielectric response", "method": {"name": "r²SCAN perturbation theory for the field, and r²SCAN+rVV10 finite displacements for the vibrations, at 0 K", "program": "dft", "known_error": "In our tests against measurements, in r²SCAN, electronic permittivities over 5, in transition metals' compounds, were typically 16% too high (12 crystals)."}, "notes": ["The indices and the reflectance, at normal incidence, hold well below the gap and above the vibrations, and the polarisability is by Clausius and Mossotti's relation. A single permittivity is a mean over directions, and the single index and the reflectance follow from the mean electronic permittivity. The principal indices are listed lowest first, and the birefringence is their spread.", "Tensors have x along a and y in the plane of a and b, and a Born tensor is that of the atom at its site's listed position, with a row for each direction of the field. An element's sites are numbered in the structure's order.", "The listed frequencies are harmonic, at Γ and transverse, with each degenerate set given once, and a negative one is imaginary. Stability away from Γ wasn't calculated.", "The values leave out spin–orbit coupling.", "The remaining notes are on the crystal's structure and ground state.", "r²SCAN+rVV10 puts Cu's and Ag's filled d levels too high, so such a compound's gap is typically 0.6 to 1.1 eV too narrow, and can close."], "caution": "Some of these results are doubtful; see the notes after them.", "structure": {"cell": {"a": 5.651, "b": 5.695, "c": 8.904, "beta": 97.4}, "sites": [["Ag", "2e", 0.074, 0.25, 0.1286], ["Hg", "2e", 0.5443, 0.25, 0.0712], ["Sb", "2e", 0.2049, 0.25, 0.6331], ["Se", "2e", 0.8761, 0.25, 0.3958], ["Se", "2e", 0.9081, 0.25, 0.8275]], "relaxed_in": "r²SCAN+rVV10", "starting_structure": "a calculated one from the Alexandria database"}, "values": {"static_permittivity": null, "electronic_permittivity": 18.8, "ionic_permittivity": null, "refractive_index": 4.34, "principal_refractive_indices": [3.189, 4.075, 5.445], "birefringence": 2.256, "reflectance_below_the_gap": 0.391, "electronic_polarisability_Å3_per_formula_unit": 29.0, "static_permittivity_tensor": null, "electronic_permittivity_tensor": [[10.3, 0, -0.9], [0, 29.6, 0], [-0.9, 0, 16.5]], "born_charges_e": [{"site": "Ag", "mean": 1.64, "tensor": [[0.88, 0, 0.08], [0, 2.48, 0], [-0.16, 0, 1.55]]}, {"site": "Hg", "mean": 0.28, "tensor": [[0.69, 0, 0], [0, 0.22, 0], [-0.06, 0, -0.05]]}, {"site": "Sb", "mean": 4.23, "tensor": [[1.13, 0, -0.31], [0, 8.45, 0], [-0.22, 0, 3.11]]}, {"site": "Se1", "mean": -3.43, "tensor": [[-0.35, 0, -0.02], [0, -8.43, 0], [-1.59, 0, -1.51]]}, {"site": "Se2", "mean": -2.72, "tensor": [[-2.35, 0, 0.25], [0, -2.72, 0], [2.04, 0, -3.1]]}], "infrared_active_frequencies_cm-1": [-66, 8, 9, 41, 45, 48, 96, 114, 123, 132, 184, 213], "permittivity_that_each_adds": null, "other_optical_frequencies_cm-1": [-27, 24, 34, 34, 38, 51, 58, 71, 101, 113, 126, 132, 142, 191, 218], "highest_polar_longitudinal_frequency_cm-1": 220}, "ground_state": {"method": "r²SCAN+rVV10", "program": "dft", "energy_above_hull_meV_per_atom": 128, "magnetic_order": "none"}, "notes_on_the_results": {"notes": ["The least direct gap is only 0.45 eV in r²SCAN+rVV10, whose gaps are usually too narrow, so the electronic permittivity and the figures that grow with it may be too large. In our tests r²SCAN's ε∞ was 7% above measurement in GaAs, but 29% in Cu₂O, whose band edge has d states.", "The static permittivity is too unsure to count as a result. A vibration at Γ is imaginary, at 66i cm⁻¹, so in r²SCAN+rVV10 the crystal would distort, unless zero-point motion or heat holds it. The ions' response holds only at a minimum. Moving the atoms along the vibration at 66i cm⁻¹ would lower the space group to P2_1. From the electrons and the real vibrations alone, the static permittivity would be 37.1 along b, and from 13.9 to 50.7 in the plane of a and c, with a mean of 33.9. That leaves out a polar vibration that came out imaginary or at zero, so a real crystal's value may be far higher for a field along that vibration's dipole.", "The lowest optical vibration's kinetic energy is 59% Se and 37% Sb, and the highest one's 67% Se and 33% Sb.", "By site, the lowest vibration's kinetic energy is 53% Se1 and 37% Sb.", "With so narrow a gap the electronic permittivity can be far off.", "The structure's symmetry forbids piezoelectricity.", "The remaining notes are on the crystal's structure and ground state.", "Started from a learned potential's guess instead, DFT relaxes the crystal into another form, with space group P2_1/m and 24.63 Å³ per atom, which is 86 meV per atom lower, and which the energy above the hull doesn't count."]}, "run_times": {"this_property": ["r²SCAN+rVV10 finite-difference Γ-point phonons with their ground state (10 atoms, 140 k-points): 1.9 min on 16 vCPUs (AMD EPYC).", "r²SCAN DFPT permittivity and Born charges with their ground state (10 atoms, 140 k-points, further k-points of its own for the field's response): 13 min on 4 vCPUs (Intel Xeon Platinum 8124M).", "Together these used 84 vCPU-minutes."]}}